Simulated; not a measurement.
{"formula": "KCuF3", "space_group": "Pm-3m", "property": "relaxed structure and ground state", "method": {"name": "LDA", "program": "dft", "in_general": "The crystal is relaxed with density functional theory in a plane-wave PAW code, using LDA, the local density approximation, with spin. DFT starts from a learned potential's guess (PET-MAD or PET-OMat) where that lies near the starting structure, and from the starting structure too where the guess goes far. A few collinear magnetic orders are tried wherever a moment survives, and the relaxation keeps the starting symmetry unless such an order lowers it. All this is at 0 K, for perfectly ordered crystals, without zero-point energy, spin–orbit coupling, a Hubbard U or long-range dispersion forces.", "caveats": ["Its PAW files were made for PBE, and in tests two programs' LDA formation energies typically differed by 0.01 eV per atom, and by 0.02 in oxides."]}, "values": {"volume_Å3_per_atom": 12.04, "density_g_per_cm3": 4.4, "formation_energy_eV_per_atom": -2.295, "band_gap_eV": 0.0, "magnetic_order": "none"}, "structure": {"cell": {"a": 3.92}, "sites": [["K", "1a", 0, 0, 0], ["Cu", "1b", 0.5, 0.5, 0.5], ["F", "3c", 0, 0.5, 0.5]], "relaxed_in": "LDA", "starting_structure": "a measured one from the Crystallography Open Database", "before_relaxation": {"space_group": "I4/mcm", "cell": {"a": 5.86, "c": 7.853}, "sites": [["K", "4a", 0, 0, 0.25], ["Cu", "4d", 0, 0.5, 0], ["F", "4b", 0, 0.5, 0.25], ["F", "8h", 0.223, 0.723, 0]]}}, "measured": ["Measured at an unlisted temperature, in space group I4/mcm: a = 5.860 Å and c = 7.853 Å (Physics and Chemistry of Minerals 23, 141, 1996; COD 9006349). The relaxed volume is 10.7% smaller. The relaxed crystal is more symmetric than the measured one: its cell's shape differs by strains of up to 3.6%, and its atoms are displaced by up to 0.22 Å. The measured crystal has twice as many atoms in its primitive cell."], "notes_on_the_results": {"notes": ["Relaxed KCuF₃: space group Pm-3m, 5 atoms in the primitive cell, 12.04 Å³ per atom, 4.40 g/cm³", "The crystal began in space group I4/mcm with 10 atoms in the primitive cell, and ended within 0.03 Å of this higher symmetry.", "Neighbours: K has 12 F at 2.77 Å [KF₁₂ cuboctahedron]. Cu has 6 F at 1.96 Å [CuF₆ octahedron]. F has 2 Cu at 1.96 Å (180° apart) and 4 K at 2.77 Å. The shortest K–Cu distance is 3.39 Å, K–K 3.92 Å and Cu–Cu 3.92 Å.", "Formation energy: −2.295 eV per atom, from bcc K (space group Im-3m), fcc Cu (space group Fm-3m) and F₂ molecules.", "Magnetism: no moments.", "This is the lowest state found from five collinear starts. On the structure relaxed from parallel spins, rougher runs with fewer k-points give the states these energies in meV per Cu, by the share of Cu–Cu pairs that are opposed: 1/3 at 3.92 Å (0.2 μB on Cu), −2.8; no moments, 0. With each relaxed and with the full k-points, none of them keeps its moments.", "Band gap (LDA): none, so it is a metal. The density of states at the Fermi level, averaged over about 0.1 eV, is 0.31 per eV per atom."]}, "run_times": {"this_calculation": ["LDA single point, 27 runs: from 4 s (5 atoms, 128 k-points, spin-polarised) to 26 s (20 atoms, 72 k-points, spin-polarised, light settings) on 4 vCPUs, summing to 4.0 min.", "LDA relaxation, 2 runs: 7 s (5 atoms, 686 k-points, 2 steps) and 12 s (10 atoms, 7×7×7 k-mesh, 7 steps) on 4 vCPUs (Intel Xeon).", "LDA relaxation (10 atoms, 9×9×9 k-mesh, 3 steps): 5 s on 16 vCPUs (AMD EPYC).", "LDA single point with band energies (5 atoms, 686 k-points, bands at 140 k-points): 5 s on 4 vCPUs (AMD EPYC).", "Together these used 19 vCPU-minutes."]}}